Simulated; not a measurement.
{"formula": "HgAsP", "space_group": "P3m1", "property": "quasiparticle band gap", "method": {"name": "G₀W₀ from r²SCAN, without phonons or spin–orbit coupling, but for the values that name the coupling", "program": "dft", "known_error": "In our tests on 16 semiconductors with heavy atoms, none an oxide, G₀W₀ from r²SCAN missed the measured band gap by 0.2 eV on average without spin–orbit coupling, and by 0.13 with it."}, "notes": ["For the gap with spin–orbit coupling, each band edge is moved as the coupling moves it in r²SCAN.", "The DFT code gives the quasiparticle levels, and our own scripts extrapolate them in plane waves and k-points and interpolate them onto a denser mesh of k-points."], "values": {"band_gap_eV": 1.0, "gap_type": "indirect", "valence_top_at": "Γ", "conduction_bottom_at": "M", "least_direct_gap_eV": 1.69, "least_direct_gap_at": "L", "numerical_error_eV": 0.08, "quasiparticle_weight_at_valence_top": 0.76, "quasiparticle_weight_at_conduction_bottom": 0.79, "gap_between_the_same_states_in_r²SCAN_eV": 0.56, "gap_between_the_same_states_with_bare_exchange_eV": 4.6, "band_gap_with_spin_orbit_eV": 0.9, "least_direct_gap_with_spin_orbit_eV": 1.63}, "structure": {"cell": {"a": 3.414, "c": 7.417}, "sites": [["Hg", "1a", 0, 0, 0], ["As", "1b", "1/3", "2/3", 0.4239], ["P", "1c", "2/3", "1/3", 0.6001]], "relaxed_in": "r²SCAN+rVV10", "starting_structure": "a calculated one from the Alexandria database"}, "ground_state": {"method": "r²SCAN+rVV10", "program": "dft", "energy_above_hull_meV_per_atom": 66, "band_gap_eV": 0.51, "band_gap_with_spin_orbit_eV": 0.41, "magnetic_order": "none"}, "notes_on_the_results": {"notes": ["G₀W₀ starts from r²SCAN without rVV10, whose gap on this structure is 0.56 eV.", "On 192 k-points, with the screening and the empty bands cut off at 100 eV, G₀W₀'s gap is an unconverged 0.76 eV. Extrapolating the mesh, from 72 and 192 points, changes that by +0.03 eV. Extrapolating the basis, by runs with harder PAW files and cutoffs of up to 400 eV on a coarser mesh, and by a remainder that is fitted to higher cutoffs in small cells, changes it by +0.21 eV. The numerical error is about ±0.08 eV, mostly from carrying the basis's effect from the coarser mesh to the edge states."]}, "run_times": {"this_property": ["G₀W₀@r²SCAN quasiparticle energies with their ground state, 6 runs (3 atoms): from 7 s (9 k-points, 190 bands, 100 eV screening cutoff) to 75 s (9 k-points, 1,380 bands, 400 eV screening cutoff) on 4 vCPUs (Intel Xeon), summing to 3.3 min.", "r²SCAN+rVV10 single point with band energies (3 atoms, 405 k-points, bands at 30 k-points): 7 s on 4 vCPUs (Intel Xeon).", "r²SCAN single point, 2 runs (3 atoms): 5 s (144 k-points) and 7 s (605 k-points) on 4 vCPUs (AMD EPYC).", "r²SCAN single point with band energies, 2 runs (3 atoms, 405 k-points): 7 s (bands at 45 k-points) and 18 s (bands at 213 k-points) on 4 vCPUs (AMD EPYC).", "r²SCAN+SOC single point with band energies (3 atoms, 243 k-points, with a search for the band edges over many further k-points): 22 s on 4 vCPUs (Intel Xeon).", "r²SCAN single point with band energies (3 atoms, 405 k-points, bands at 1 k-point): 7 s on 4 vCPUs (Intel Xeon).", "Together these used 18 vCPU-minutes."]}}